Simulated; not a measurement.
{"formula": "TiTaFeRu", "space_group": "F-43m", "property": "magnetocrystalline anisotropy and orbital moments", "method": {"name": "r²SCAN with spin–orbit coupling, in the projected form, by second variation, summed by tetrahedra", "program": "dft", "known_error": "On 20 ferromagnetic metals in our tests, given their measured structures and orders, it had the measured easy direction for 16 and the anisotropy constant within a factor of two for 10, but another order can reverse its sign. r²SCAN has no unique form for spins that can tilt. On 60 random magnets with small cells, in the DFT code but with smearing, older PAW data and coarser k-meshes, the spin–orbit part in its multicollinear form, which we trust less, differed from the projected form's by a median of 21%, and had the other sign for 6. In the projected form, second variation came within 10% of self-consistent runs for 56 of the 58 of those that had both."}, "notes": ["With so heavy an element, second variation can be a third off a self-consistent result.", "The anisotropy is for 0 K, and includes the dipolar energy. We haven't tested the orbital moments against measurements.", "The remaining notes are on the crystal's structure and ground state.", "r²SCAN puts the magnetic metals Cr, Fe and Co too low in energy beside many of their compounds, so one that has been made can seem unstable, most of all where that element is among its competing phases.", "r²SCAN can give a metal moments that are too large, or that the real one lacks, and can choose the wrong order."], "structure": {"cell": {"a": 6.155}, "sites": [["Ti", "4a", 0, 0, 0], ["Ta", "4b", 0.5, 0.5, 0.5], ["Fe", "4c", 0.25, 0.25, 0.25], ["Ru", "4d", 0.75, 0.75, 0.75]], "relaxed_in": "r²SCAN", "starting_structure": "a calculated one from the Alexandria database"}, "values": {"anisotropy_constant_MJ_per_m3": 0.69, "anisotropy_energy_meV_per_magnetic_atom": 0.25, "easy_axis": "c", "direction_is_clear_of_the_k_point_error": true, "orbital_moments_μB": {"spins along c": {"Fe": 0.034, "Ru": 0.002}, "spins along a": {"Fe": 0.035, "Ru": 0.003}}}, "ground_state": {"method": "r²SCAN", "program": "dft", "energy_above_hull_meV_per_atom": 82, "magnetic_order": "antiferromagnetic"}, "notes_on_the_results": {"notes": ["In the calculated order, spins are opposed in 2/3 of the Fe–Fe pairs at 4.35 Å and in none at 6.16 Å. The real crystal's pattern can be another.", "Spin–orbit coupling is added to the collinear state by second variation. In r²SCAN the spin moments within atomic spheres are Fe ±1.71, Ru ±0.08 μB.", "The easy axis is c. Spins at right angles to it, along a, cost 0.249 meV per magnetic atom more, so K = 0.69 MJ/m³, to within about 0.05 from the k-points and how they are summed. The order has less symmetry than the crystal, and this is for the domain whose spins are reversed by the shortest step along [011] and kept by that along [110].", "In meV per magnetic atom, the energy along a less that along c is made of +0.245 from spin–orbit coupling in second variation with smearing, +0.012 from removing the smearing and −0.008 from the dipolar fields between the atoms (without a sample's shape). Half the change in each element's spin–orbit energy is Ti +0.009, Ta +0.392, Fe −0.061, Ru −0.111. That splits what two elements cause together equally between them, and would add up to the first part if second order were exact.", "Orbital moments are means over a site's atoms, projected on orthogonalised (Löwdin) atomic orbitals, in second variation, and positive where parallel to the atom's spin.", "The dipolar part is summed over the spin density of the run without spin–orbit coupling. It leaves out each atom's field on itself, taking an atom to be all the points that lie nearest to it.", "In its projected form, r²SCAN sees the spin density only along the direction that is being tested, so a tilt of the spins away from that direction has no exchange field.", "The finest k-mesh has 3,456 points. The directions' energies are summed on it by tetrahedra, which have no smearing but converge more slowly with the k-mesh. The density, the spin and orbital moments and the elements' shares have a Gaussian smearing of 0.1 eV. The PAW data and the cutoff, of 561 eV, are the defaults of the DFT code."]}, "run_times": {"this_property": ["r²SCAN single point (8 atoms, 432 k-points, spin-polarised): 32 s on 4 vCPUs (Intel Xeon).", "NumPy and SciPy, dipolar sum over the spin density: 3 s on 4 vCPUs (Intel Xeon).", "r²SCAN single point with force-theorem magnetic anisotropy, continued from the converged state (8 atoms, 432 k-points, 3,456-point k-mesh for the non-self-consistent bands, spin-polarised): 5.1 min on 4 vCPUs (Intel Xeon).", "Together these used 23 vCPU-minutes."]}}